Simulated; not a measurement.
{"formula": "CdInAlCl6", "space_group": "P312", "property": "effective masses", "method": {"name": "r²SCAN+rVV10 without spin–orbit coupling or phonons, as the bare bands' conductivity masses, averaged over each edge's carriers at 300 K", "program": "The DFT code and BoltzTraP2 26.3.1", "known_error": "In our tests against HSE06 with spin–orbit coupling, r²SCAN's mean masses were 8% off for the electrons of 12 semiconductors and 13% off for the holes of nine, which were mostly too light."}, "notes": ["A carrier's mass is the harmonic mean over directions.", "The distance to the next band is the least at one k-point, among the states within 0.1 eV of the edge.", "Spin–orbit coupling on its heavy atoms can change the masses markedly.", "Coordinates of k are in the reciprocal axes of the conventional cell.", "The remaining notes are on the crystal's structure and ground state.", "The gap of a halide in r²SCAN+rVV10 is typically 25 to 35% too narrow, by our tests."], "values": {"electron_mass_mₑ": 0.67, "electron_masses_by_direction_mₑ": {"in the ab plane": 0.61, "along c": 0.82}, "electron_density_of_states_mass_mₑ": 0.67, "effective_density_of_conduction_states_at_300_K_per_cm3": 1.4e+19, "conduction_bottom_at": "A", "distance_to_the_next_conduction_band_eV": 0.62, "hole_mass_mₑ": 0.79, "hole_masses_by_direction_mₑ": {"in the ab plane": 1.1, "along c": 0.51}, "hole_density_of_states_mass_mₑ": 1.3, "effective_density_of_valence_states_at_300_K_per_cm3": 3.6e+19, "valence_top_at": "near k = (0.32, 0.32, 0.17)", "distance_to_the_next_valence_band_eV": 1.43}, "structure": {"cell": {"a": 6.474, "c": 6.817}, "sites": [["Cd", "1a", 0, 0, 0], ["In", "1d", "1/3", "2/3", 0.5], ["Al", "1e", "2/3", "1/3", 0], ["Cl", "6l", 0.3662, 0.0501, 0.7982]], "relaxed_in": "r²SCAN+rVV10", "starting_structure": "a calculated one from the Alexandria database"}, "ground_state": {"method": "r²SCAN+rVV10", "program": "dft", "energy_above_hull_meV_per_atom": 59, "magnetic_order": "none"}, "run_times": {"this_property": ["r²SCAN+rVV10 single point with band energies, 2 runs (9 atoms, 4×4×4 k-mesh): 13 s (bands at 40 k-points) and 13 s (bands at 1 k-point) on 4 vCPUs (Intel Xeon).", "r²SCAN+rVV10 single point with band energies, 4 runs (9 atoms, 4×4×4 k-mesh): from 7 s to 33 s (both of those: bands at 320 k-points) on 16 vCPUs, summing to 78 s.", "BoltzTraP2, band interpolation and Boltzmann transport (9 atoms, 3 bands, 456 irreducible k-points): 4 s on 4 vCPUs (Intel Xeon).", "Together these used 23 vCPU-minutes."]}}